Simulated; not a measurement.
{"property": "formation energy and charge levels of a defect in a 2D semiconductor or insulator", "host": "monolayer SnO (litharge type)", "formula": "SnO", "defect": "an adatom of In", "symbol": "In_ad", "series": ["Adatoms on monolayer SnO, with what is put in changing", "Monolayers with In as an adatom, with the host changing"], "method": "Plane-wave PAW DFT in our DFT code, on a free-standing monolayer that repeats only in its plane, with no symmetry and no vibrations. r²SCAN+rVV10 made 72 rough relaxations in a cell of 64 sites at one k-point, from different sites, remade bonds, random moves and net spins, and from the lowest neutral shapes among 120 relaxations in a learned potential. The search had no starts from the learned potential PET-MAD. In 3,051 other cases its starts gave a neutral form over 0.1 eV (4% of a typical gap) below the other first starts' in 1.0%, and such a form of another defect in 2.4%. That test covered only neutral states. r²SCAN+rVV10 relaxed the lowest few at each charge in the main cell of 100 sites at Γ, and HSE06, which has no dispersion here, relaxed the lowest few of those, and each charge's shape at the next. r²SCAN+rVV10 also tried HSE06's lowest. rev-vdW-DF2 relaxed only r²SCAN+rVV10's lowest, or failing that HSE06's. Each of these three functionals has its own lattice, which is held. Forces were brought under 0.025 eV/Å. The charges from −2 to +2 were tried. The screened hybrid is a single point on HSE06's structure. It is r²SCAN with a share of exact exchange that follows the sheet's calculated screening, from 21% at short range to 100% at long range. Spin–orbit coupling is only in the values that name it, which are single points with any moment along the normal. Each listed charge's lowest state in the main cell was tested by our DFT code's search for lower electronic states. A charged cell is corrected to a lone defect by our own form of the dielectric-slab correction (after Komsa and others, Phys. Rev. X 4, 031044), with r²SCAN+rVV10's static polarisabilities and the far atoms' potentials.", "lab_check_and_known_error": "This kind missed its lab check for levels, sites and ionisation energies, and passed it for the type of doping. The levels were measured by tunnelling in Mo and W dichalcogenides on substrates, while these sheets are free, and are themselves uncertain by 0.1 to 0.35 eV. With spin–orbit shifts added, HSE06's one-electron levels missed 21 measured depths by 0.30 eV on average (14% of the gap, against a mark of 10%), mostly by being shallower, and ordered 87% of clearly different pairs rightly. Its charge transition levels missed 12 by 0.29 eV (15%), the screened hybrid's by 0.27 (14%), and both ordered only 55% rightly. HSE06 had the measured type of doping in 24 of 26 cases, and the site, shape or spin in 10 of 14, some of them measured on thicker crystals, and two hosts' ionisation energies missed by 3% on average. Before doubtful measurements were set aside those were 25 of 29, 10 of 15 and, for three hosts, 6%. No formation energy was checked against a measurement. In r²SCAN+rVV10, and mostly in Mo and W dichalcogenides, a cell about twice as large moved formation energies and levels by 0.02 eV on average (under 1% of the mean energy or gap), though a shallow carrier's can move by 0.2. In that functional VASP repeated 49 formation energies to 0.02 eV on average (0.7% of their mean size), and 99 levels to under 0.01 eV (0.3% of the gap). In 59 cases from across this kind, a search with three times the starts found an HSE06 state that was over 0.1 eV lower (4% of a typical gap) at 10 of 195 charges, by up to 0.85 eV, though at none in a Mo or W dichalcogenide.", "definitions": "A defect counts as named while its guests stay near their sites and no other atom leaves its own by most of a bond. Other defects of the same atoms, such as swaps, weren't searched in full. Charge transition levels are thermodynamic, between the lowest shapes and spins found at each charge, and include the weakly screened energy of charging a sheet in vacuum. Of the band gaps, only the screened hybrid's and G₀W₀'s have that energy too, so a level just beyond another method's edge (a negative depth) can be inside a free sheet's gap. The screened hybrid's depths can be a few tenths of an eV too large, as its gap is mostly wider than G₀W₀'s and lacks spin–orbit coupling. A substrate or a dielectric would narrow the gap, and make donors and acceptors shallower. A carrier spreads over the cell if its mean weight on the outer half of the atoms is over 60% of that on all. A charge that is only such a carrier isn't counted, and a method that doesn't hold a charge has no value for its levels. A defect that is positive at mid-gap acts as a donor, and one that is negative as an acceptor, while a neutral one may still be a deep trap. There two charges are given where a level lies within 0.1 eV, and a neutral defect's spread carrier counts as given up. The screening length is 2π times the in-plane polarisability. One-electron levels are Kohn–Sham eigenvalues above that method's valence band, aligned by the far atoms with no charge correction. They're among the ten bands on either side of the last filled one, less those that spread over the cell. Without spin or spin–orbit coupling each holds two electrons. HSE06's solid reservoirs have r²SCAN+rVV10's cells, which are scaled to its own minimum unless they hold layers, chains or molecules. In a limit that is rich in one of the host's elements, the monolayer sets the other's, and no further compound is considered. A method in which the monolayer is unstable against its elements has no such limits. Heights count from the bent sheet, and nearest atoms are in Å from the defect's middle, with z along the normal. Moments are Hirshfeld's. A small v is a vacancy.", "notes": ["The defects' structures include a slight distortion of the whole sheet.", "In_ad(-2) ended with another shape in rev-vdW-DF2 than it started with.", "In the screened hybrid the charge +2 isn't listed as stable, since it's the lowest only at Fermi levels where the perfect sheet itself traps carriers, or within 0.05 eV of those.", "In the screened hybrid the charge -2 isn't listed as stable, since it's the lowest only at Fermi levels where the perfect sheet itself traps carriers, or within 0.05 eV of those."], "host_values": {"lattice_constants_Å": {"HSE06": [3.778], "r²SCAN+rVV10": [3.755], "rev-vdW-DF2": [3.815]}, "bonds_in_HSE06_Å": {"Sn–O": [2.22]}, "band_gap_eV": {"HSE06": 3.99, "screened hybrid": 5.62, "r²SCAN+rVV10": 3.42, "rev-vdW-DF2": 3.05, "r²SCAN+rVV10 with spin–orbit coupling": 3.41, "G₀W₀ from r²SCAN, on HSE06's structure": 5.5}, "valence_band_from_the_vacuum_eV": {"HSE06": -6.1, "screened hybrid": -7.05, "r²SCAN+rVV10": -5.85, "rev-vdW-DF2": -5.58, "r²SCAN+rVV10 with spin–orbit coupling": -5.86}, "static_screening_length_in_r²SCAN+rVV10_Å": 35.6, "carriers_trapped_by_the_perfect_sheet": {"about": "In the same cells and methods, the sheet with no defect was searched for a pair of holes or of electrons that traps itself, from joined atoms and broken bonds, and in HSE06 for a single carrier, from a few distortions. A positive depth means that they are lower trapped than in the band, and a negative one that the state is metastable. No barrier to trapping was calculated, and none of this was checked against a measurement.", "states": [{"carriers": "an electron", "structure_in_HSE06": "Of the host's atoms, these have drawn apart: O–Sn from 2.22 to 3.40 Å (×2). The sheet bends by 0.2 Å across the cell. The largest moment is 0.62 μB, on Sn.", "transition": "(0/-1)", "below_the_conduction_band_eV": {"HSE06": 0.28, "screened hybrid": 0.99}}, {"carriers": "two electrons", "structure_in_HSE06": "Of the host's atoms, these have drawn together: Sn–Sn from 3.78 to 2.96 Å. Of the host's atoms, these have drawn apart: O–Sn from 2.22 to 3.37 Å (×2) and O–Sn from 2.22 to 3.41 Å (×2). The sheet bends by 0.2 Å across the cell.", "transition": "(0/-2)", "below_the_conduction_band_eV": {"HSE06": 0.14, "screened hybrid": 0.84, "r²SCAN+rVV10": -0.21}}, {"carriers": "a hole", "structure_in_HSE06": "No bond is made or broken. The largest moment is 0.52 μB, on Sn.", "transition": "(+1/0)", "above_the_valence_band_eV": {"HSE06": 0.01, "screened hybrid": 0.78}}, {"carriers": "two holes", "structure_in_HSE06": "One O lies 0.25 Å from the sheet's middle plane, with 1 O at 1.45 Å and 2 Sn at 2.18 and 2.20 Å. A site of O is empty, and around it Sn–Sn is 3.74, 3.85, 3.89, 4.02, 4.16 and 4.33 Å, against 3.54 and 3.78 Å in the perfect sheet. Of the host's atoms, these have drawn apart: O–Sn from 2.22 to 2.68 Å and O–Sn from 2.22 to 2.90 Å. The sheet bends by 0.3 Å across the cell.", "transition": "(+2/0)", "above_the_valence_band_eV": {"HSE06": -1.02, "screened hybrid": -0.39, "r²SCAN+rVV10": -1.55}}]}, "formation_energy_eV_per_formula_unit": {"HSE06": -2.35, "r²SCAN+rVV10": -2.63, "rev-vdW-DF2": -2.62}}, "formation_energy_when_neutral_eV": {"from solid In (I4/mmm)": {"HSE06": 1.47, "r²SCAN+rVV10": 1.52, "rev-vdW-DF2": 1.44}}, "energy_released_as_the_free_neutral_atom_joins_the_sheet_eV": {"HSE06": 0.84, "r²SCAN+rVV10": 1.12, "rev-vdW-DF2": 0.98}, "charge_with_the_Fermi_level_at_mid_gap": {"HSE06": "+1", "screened hybrid": "+1", "r²SCAN+rVV10": "+1 or 0", "rev-vdW-DF2": "+1 or 0"}, "charges_stable_within_the_gap": {"HSE06": [1, 0, -1], "screened hybrid": [1, 0, -1]}, "charge_transition_levels": [{"transition": "(+2/+1)", "from_the_vacuum_eV": {"HSE06": -6.84, "screened hybrid": -7.01, "r²SCAN+rVV10": -6.83, "r²SCAN+rVV10 with spin–orbit coupling": -6.84}, "above_the_valence_band_eV": {"HSE06": -0.74, "screened hybrid": 0.04, "r²SCAN+rVV10": -0.98, "r²SCAN+rVV10 with spin–orbit coupling": -0.98}, "below_the_conduction_band_eV": {"HSE06": 4.73, "screened hybrid": 5.58, "r²SCAN+rVV10": 4.4, "r²SCAN+rVV10 with spin–orbit coupling": 4.38}, "notes_on_the_results": {"caution": ["In HSE06 and the screened hybrid the perfect sheet's own level for trapped holes is deeper than this one or within 0.2 eV of it, so in this step the defect holds them little better, if at all."]}}, {"transition": "(+1/0)", "from_the_vacuum_eV": {"HSE06": -3.94, "screened hybrid": -4.1, "r²SCAN+rVV10": -4.08, "rev-vdW-DF2": -3.99, "r²SCAN+rVV10 with spin–orbit coupling": -4.1}, "above_the_valence_band_eV": {"HSE06": 2.16, "screened hybrid": 2.96, "r²SCAN+rVV10": 1.77, "rev-vdW-DF2": 1.59, "r²SCAN+rVV10 with spin–orbit coupling": 1.76}, "below_the_conduction_band_eV": {"HSE06": 1.83, "screened hybrid": 2.66, "r²SCAN+rVV10": 1.65, "rev-vdW-DF2": 1.46, "r²SCAN+rVV10 with spin–orbit coupling": 1.65}}, {"transition": "(0/-1)", "from_the_vacuum_eV": {"HSE06": -3.17, "screened hybrid": -3.19, "r²SCAN+rVV10": -3.09, "rev-vdW-DF2": -3.09, "r²SCAN+rVV10 with spin–orbit coupling": -3.12}, "above_the_valence_band_eV": {"HSE06": 2.93, "screened hybrid": 3.86, "r²SCAN+rVV10": 2.76, "rev-vdW-DF2": 2.5, "r²SCAN+rVV10 with spin–orbit coupling": 2.74}, "below_the_conduction_band_eV": {"HSE06": 1.06, "screened hybrid": 1.76, "r²SCAN+rVV10": 0.66, "rev-vdW-DF2": 0.55, "r²SCAN+rVV10 with spin–orbit coupling": 0.67}}, {"transition": "(-1/-2)", "caution": "Some of these results are doubtful; see the notes after them.", "from_the_vacuum_eV": {"HSE06": -1.81, "screened hybrid": -1.97, "r²SCAN+rVV10": -1.88, "rev-vdW-DF2": -1.79, "r²SCAN+rVV10 with spin–orbit coupling": -1.9}, "above_the_valence_band_eV": {"HSE06": 4.29, "screened hybrid": 5.09, "r²SCAN+rVV10": 3.97, "rev-vdW-DF2": 3.79, "r²SCAN+rVV10 with spin–orbit coupling": 3.96}, "below_the_conduction_band_eV": {"HSE06": -0.3, "screened hybrid": 0.53, "r²SCAN+rVV10": -0.56, "rev-vdW-DF2": -0.74, "r²SCAN+rVV10 with spin–orbit coupling": -0.55}, "notes_on_the_results": {"caution": ["In HSE06 and the screened hybrid the perfect sheet's own level for trapped electrons is deeper than this one or within 0.2 eV of it, so in this step the defect holds them little better, if at all. In rev-vdW-DF2 electrons reach far into the cell's vacuum, so that state may not be bound."]}}], "agreement_of_the_methods": "HSE06, r²SCAN+rVV10 and rev-vdW-DF2 agree on the sign of the formation energy from the elements, and span 0.08 eV, or 5% of the largest. HSE06, screened hybrid, r²SCAN+rVV10 and rev-vdW-DF2 agree on its charge at mid-gap, though a level lies close to there. From the vacuum, the 3 functionals' (+2/+1) levels span 0.18 eV, or 5% of HSE06's gap. From the vacuum, the 4 functionals' (+1/0) levels span 0.16 eV, or 4% of HSE06's gap. From the vacuum, the 4 functionals' (0/-1) levels span 0.10 eV, or 3% of HSE06's gap. From the vacuum, the 4 functionals' (-1/-2) levels span 0.18 eV, or 5% of HSE06's gap.", "states": [{"charge": 2, "method": "HSE06", "net_spin_μB": 1, "structure": "One In lies 1.92 Å beyond the sheet's outer plane of atoms, in line with a site of Sn on the sheet's far side along the normal, with 4 Sn at 3.26 (×3) and 3.27 Å. The sheet bends by 0.4 Å across the cell.", "largest_moments_μB": ["In 0.23", "Sn 0.07", "Sn 0.07", "Sn 0.07", "Sn 0.07", "Sn 0.07", "O 0.06"], "Bader_charges_e": ["In +0.57"], "one_electron_levels_in_the_gap_eV": {"HSE06": ["0.06: up, filled, 48% on Sn, 34% on O, 18% on In", "2.61: up, empty, 47% on In, 34% on Sn, 19% on O", "3.39 (×2): up, empty, 46% on Sn, 34% on In, 21% on O", "3.90: up, empty, 63% on Sn, 32% on O, 5% on In", "0.69: down, empty, 47% on Sn, 33% on O, 21% on In", "2.83: down, empty, 49% on In, 33% on Sn, 19% on O", "3.48 (×2): down, empty, 49% on Sn, 29% on In, 23% on O", "3.99: down, empty, 63% on Sn, 32% on O, 5% on In"], "r²SCAN+rVV10 with spin–orbit coupling": ["0.27: empty", "2.00: empty", "2.25: empty", "2.77: empty", "2.83 (×2): empty", "2.89: empty", "3.26: empty", "3.34: empty"]}, "charge_correction_eV": 3.15, "nearest_atoms": ["In 0.00 0.00 2.71", "Sn 1.69 1.91 0.69", "Sn 1.91 -1.70 0.69", "Sn -1.92 1.71 0.69", "Sn -1.72 -1.92 0.70"]}, {"charge": 1, "method": "HSE06", "net_spin_μB": 0, "structure": "One In lies 2.34 Å beyond the sheet's outer plane of atoms, in line with a site of Sn on the sheet's far side along the normal, with 4 Sn at 3.49 (×2) and 3.51 (×2) Å. The sheet bends by 0.3 Å across the cell.", "Bader_charges_e": ["In +0.55"], "one_electron_levels_in_the_gap_eV": {"HSE06": ["0.07: filled, 50% on Sn, 36% on O, 14% on In", "2.83: empty, 49% on In, 34% on Sn, 17% on O", "3.43 (×2): empty, 46% on In, 38% on Sn, 16% on O", "3.98: empty, 65% on Sn, 31% on O"], "r²SCAN+rVV10 with spin–orbit coupling": ["0.05 (×2): filled", "2.29 (×2): empty", "2.89 (×2): empty", "2.97 (×2): empty", "3.38 (×2): empty"]}, "charge_correction_eV": 0.85, "nearest_atoms": ["In 0.00 0.00 3.24", "Sn -1.90 -1.69 0.86", "Sn 1.73 -1.88 0.86", "Sn -1.72 1.92 0.86", "Sn 1.92 1.74 0.87"]}, {"charge": 0, "method": "HSE06", "net_spin_μB": 1, "structure": "One In lies 2.35 Å beyond the sheet's outer plane of atoms, bridging two atoms, with 2 Sn at 3.27 and 3.29 Å. The sheet bends by 0.1 Å across the cell.", "largest_moments_μB": ["In 0.52", "Sn 0.09", "Sn 0.08", "Sn 0.07", "Sn 0.07"], "Bader_charges_e": ["In +0.12"], "one_electron_levels_in_the_gap_eV": {"HSE06": ["0.16: up, filled, 48% on Sn, 35% on O, 17% on In", "2.39: up, filled, 51% on In, 32% on Sn, 16% on O", "3.60: up, empty, 50% on Sn, 29% on In, 21% on O", "3.65: up, empty, 50% on Sn, 29% on In, 21% on O", "0.30: down, filled, 47% on Sn, 33% on O, 20% on In", "3.50: down, empty, 41% on Sn, 40% on In, 19% on O", "3.71: down, empty, 53% on Sn, 24% on In, 22% on O", "3.78: down, empty, 55% on Sn, 23% on In, 22% on O"], "r²SCAN+rVV10 with spin–orbit coupling": ["0.17: filled", "0.30: filled", "2.14: filled", "2.95: empty", "3.06: empty", "3.10: empty", "3.15: empty", "3.20: empty"]}, "nearest_atoms": ["In 0.00 0.00 3.38", "Sn -1.75 1.38 0.98", "Sn 1.75 1.42 0.98", "Sn -1.90 -2.24 1.08", "Sn 1.89 -2.27 1.09"]}, {"charge": -1, "method": "HSE06", "net_spin_μB": 0, "structure": "One In lies 2.42 Å beyond the sheet's outer plane of atoms, in a hollow, with 3 Sn at 3.20, 3.23 and 3.27 Å. Of the host's atoms, these have drawn apart: O–Sn from 2.22 to 3.51 Å (×2).", "Bader_charges_e": ["In +0.06"], "one_electron_levels_in_the_gap_eV": {"HSE06": ["0.07: filled, 59% on Sn, 40% on O", "0.13: filled, 58% on Sn, 40% on O", "0.27: filled, 46% on Sn, 32% on O, 21% on In", "2.14: filled, 51% on Sn, 35% on In, 14% on O", "3.63: empty, 60% on Sn, 22% on O, 18% on In", "3.69: empty, 53% on Sn, 25% on In, 21% on O", "3.93: empty, 65% on Sn, 27% on O, 8% on In"], "r²SCAN+rVV10 with spin–orbit coupling": ["0.09 (×2): filled", "0.17 (×2): filled", "0.26 (×2): filled", "1.96 (×2): filled", "3.08 (×2): empty", "3.15 (×2): empty", "3.36 (×2): empty"]}, "charge_correction_eV": 0.77, "nearest_atoms": ["In 0.00 0.00 3.53", "Sn 2.14 -1.47 1.65", "Sn -1.03 1.74 1.01", "Sn -1.26 -1.72 1.05", "Sn 2.50 1.99 1.13", "O -1.11 -0.04 -0.31", "O 0.73 -1.98 0.05"], "next_states_found": [{"higher_by_eV": {"HSE06": 0.46}, "net_spin_μB": 2, "structure": "One In lies 2.62 Å beyond the sheet's outer plane of atoms, in line with a site of O along the normal, with 2 Sn at 3.09 and 3.13 Å. Of the host's atoms, these have drawn apart: O–Sn from 2.22 to 3.12 Å."}]}, {"charge": -2, "method": "HSE06", "net_spin_μB": 1, "structure": "One Sn lies 1.09 Å outwards and 0.95 Å sideways from a site of Sn, with 1 O at 2.29 Å, 1 In at 3.06 Å and 1 Sn at 3.28 Å. From it, that site's other neighbours are 3 O at 3.36, 3.67 and 4.12 Å. One In lies 2.64 Å beyond the sheet's outer plane of atoms, bridging two atoms, with 2 Sn at 3.02 and 3.06 Å. The sheet bends by 0.2 Å across the cell.", "largest_moments_μB": ["Sn 0.52", "Sn 0.12", "In 0.08", "Sn 0.05"], "Bader_charges_e": ["Sn +0.11", "In -0.04"], "one_electron_levels_in_the_gap_eV": {"HSE06": ["0.07: up, filled, 61% on Sn, 39% on O", "0.16: up, filled, 61% on Sn, 38% on O", "0.27: up, filled, 60% on Sn, 40% on O", "0.32: up, filled, 44% on Sn, 31% on O, 25% on In", "2.05: up, filled, 55% on Sn, 35% on In, 10% on O", "2.10: up, filled, 75% on Sn, 16% on O, 9% on In", "3.68: up, empty, 53% on Sn, 29% on In, 19% on O", "0.09: down, filled, 61% on Sn, 39% on O", "0.20: down, filled, 60% on Sn, 38% on O", "0.28: down, filled, 60% on Sn, 40% on O", "0.36: down, filled, 43% on Sn, 31% on O, 25% on In", "2.19: down, filled, 54% on Sn, 35% on In, 10% on O", "3.21: down, empty, 64% on Sn, 19% on In, 16% on O", "3.82: down, empty, 59% on Sn, 21% on O, 20% on In"], "r²SCAN+rVV10 with spin–orbit coupling": ["0.10 (×2): filled", "0.22 (×2): filled", "0.33 (×3): filled", "0.36: filled", "1.85: filled", "1.96: filled", "2.00: filled", "2.75: empty", "3.18: empty", "3.30: empty"]}, "charge_correction_eV": 3.15, "nearest_atoms": ["Sn 0.25 -0.49 2.13", "In -0.80 1.89 3.74", "O 0.53 0.57 0.13", "O 2.64 -1.51 -0.47", "O -1.48 -1.56 -0.54", "O 0.59 -3.75 -0.38", "Sn 0.44 2.60 1.07", "Sn -2.87 -1.48 1.04", "Sn -2.97 2.36 1.13"], "next_states_found": [{"higher_by_eV": {"HSE06": 0.04}, "net_spin_μB": 1, "structure": "One Sn lies 1.03 Å outwards and 0.69 Å sideways from a site of Sn, with 1 O at 2.27 Å, 1 In at 3.03 Å and 1 Sn at 3.31 Å. From it, that site's other neighbours are 3 O at 3.16, 3.60 and 4.06 Å. One In lies 2.66 Å beyond the sheet's outer plane of atoms, bridging two atoms, with 2 Sn at 3.04 Å. The sheet bends by 0.2 Å across the cell."}]}], "lowest_neutral_shapes_of_the_search": [{"method": "r²SCAN+rVV10, roughly, in the small cell", "above_the_lowest_eV": 0.0, "net_spin_μB": 1, "structure": "One In lies 2.30 Å beyond the sheet's outer plane of atoms, bridging two atoms, with 2 Sn at 3.24 Å."}, {"method": "r²SCAN+rVV10, roughly, in the small cell", "above_the_lowest_eV": 0.0, "net_spin_μB": 1, "structure": "One In lies 2.25 Å beyond the sheet's outer plane of atoms, in line with a site of Sn on the sheet's far side along the normal, with 3 Sn at 3.25, 3.40 and 3.44 Å."}], "run_times": ["r²SCAN+rVV10 single point in our DFT code (64 atoms): 26 s on 4 vCPUs (AMD EPYC).", "r²SCAN+rVV10 rough relaxations of the search, up to eight in turn, in our DFT code, 15 runs (65 atoms): 99 to 4,862 s each on 4 vCPUs (AMD EPYC 9755).", "relaxations with a learned potential, and not DFT (65 atoms): 3 s on one shared H100.", "r²SCAN+rVV10 single point in our DFT code, 7 runs (100 to 101 atoms): 32 to 156 s each on 16 vCPUs (AMD EPYC, AMD EPYC 9755).", "r²SCAN+rVV10 relaxation in our DFT code, 8 runs (101 atoms): 140 to 349 s each on 16 vCPUs (AMD EPYC 9755, Intel Xeon 6975P-C).", "HSE06 single point in our DFT code (100 atoms): 16 s on one H200.", "HSE06 relaxation in our DFT code, 17 runs (101 atoms): 13 to 53 s each on one H100.", "HSE06 search for a lower electronic state in our DFT code, 5 runs (101 atoms): 31 to 46 s each on one H100.", "r²SCAN+rVV10 search for a lower electronic state in our DFT code, 6 runs (101 atoms): 181 to 355 s each on 16 vCPUs (AMD EPYC 9755, Intel Xeon 6975P-C).", "screened hybrid single point in our DFT code (100 atoms): 31 s on one H200.", "screened hybrid single point with a search for a lower electronic state in our DFT code, 5 runs (101 atoms): 48 to 125 s each on one H100.", "rev-vdW-DF2 single point in our DFT code (100 atoms): 28 s on 16 vCPUs (AMD EPYC).", "rev-vdW-DF2 relaxation with a search for a lower electronic state in our DFT code, 5 runs (101 atoms): 106 to 791 s each on 16 vCPUs (AMD EPYC 9755).", "r²SCAN+rVV10 spin–orbit single point in our DFT code (100 atoms): 14 s on one H100.", "r²SCAN+rVV10 spin–orbit single point with a search for a lower electronic state in our DFT code, 5 runs (101 atoms): 12 to 28 s each on one H100."]}